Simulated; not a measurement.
{"formula": "BaAl2Ge2", "space_group": "I4/mmm", "property": "orbital make-up of the electronic states", "method": {"name": "r²SCAN, with Löwdin's projections of the states", "program": "our DFT code", "known_error": "In our tests on 61 crystals, our DFT code and VASP agreed within 0.05 eV on a centre and 1 point on a share nine times in ten, but another choice of orbitals often changes a share by 10 to 60% of itself, and typically moves a centre by 0.1 eV, or by 0.3 for an early metal's d and 0.7 for a metal's p."}, "notes": ["Our DFT code projects the states on free atoms' orbitals, made orthogonal by Löwdin's method, and our own script averages over energy, so counts and shares are approximate.", "A shell's centre is the mean energy of the middle 80% of its filled states, over all its element's atoms, and its marks are the means around their 10% and 90% points. Its count includes its share of the bonds, so a formally empty shell has one too.", "Energies are from the Fermi level, and states are counted down to −17 eV. A shell may have gaps between its marks, so its centre is a mean and needn't be a level. Weight in a distant band can pull a mark far out, and the centre too.", "Densities of states are of both spins, and are converged to about 5%, except beside narrow peaks and in dips. Those at the Fermi level are averaged over about 0.1 eV, so beside a steep edge they take in its tail.", "The rest of the states lies in shells that aren't named, such as most elements' outer s, or in no orbital, as between the atoms. Most metals' empty p shells aren't projected on, so their neighbours' counts and shares take in part of that weight.", "The empty d shell of Ba is projected on for the shares, and not for the counts.", "The d shell of Ba is wide enough to take in part of the neighbours' states, so its weight at the Fermi level can be too high.", "These states are calculated without spin–orbit coupling, which would split Ba 5p.", "The remaining notes are on the crystal's structure and ground state.", "A crystal with this formula and space group has been made, but this one began from another, predicted structure, and needn't have the same arrangement of atoms."], "structure": {"cell": {"a": 4.768, "c": 10.244}, "sites": [["Ba", "2a", 0, 0, 0], ["Al", "4e", 0, 0, 0.3682], ["Ge", "4d", 0, 0.5, 0.25]], "relaxed_in": "r²SCAN", "starting_structure": "a calculated one from the Alexandria database"}, "values": {"filled_shells": {"Ba 5p": {"electrons_per_atom": 5.9, "centre_eV": -13.89, "lower_mark_eV": -14.0, "upper_mark_eV": -12.7}, "Al 3p": {"electrons_per_atom": 2.2, "centre_eV": -3.79, "lower_mark_eV": -10.1, "upper_mark_eV": -1.0}, "Ge 4s": {"electrons_per_atom": 1.5, "centre_eV": -8.27, "lower_mark_eV": -10.5, "upper_mark_eV": -2.7}, "Ge 4p": {"electrons_per_atom": 3.0, "centre_eV": -2.94, "lower_mark_eV": -7.0, "upper_mark_eV": -0.7}}, "states_at_the_fermi_level_per_eV_per_atom": 0.24, "mean_states_per_eV_per_atom_in_ranges_from_the_fermi_level": {"−1.5 to 0 eV": 0.35, "−0.3 to 0 eV": 0.28, "0 to 0.3 eV": 0.25, "0 to 1.5 eV": 0.41}, "shares_at_the_fermi_level_percent": {"Ge 4p": 48, "Al 3p": 24, "Ba 5d": 11, "Ge 4s": 8, "the rest": 8}, "states_at_the_fermi_level_per_eV_per_atom_of_its_element": {"Ba 5d": 0.13, "Al 3p": 0.15, "Ge 4s": 0.05, "Ge 4p": 0.29}}, "ground_state": {"method": "r²SCAN", "program": "our DFT code", "energy_above_hull_meV_per_atom": 106, "magnetic_order": "none"}, "notes_on_the_results": {"notes": ["Within 1.5 eV of the Fermi level the density of states, per eV and atom and averaged over about 0.1 eV, is highest (0.72) at +1.40 eV. Within 1.5 eV of the Fermi level it is lowest (0.24) at +0.05 eV.", "The remaining notes are on the crystal's structure and ground state.", "The crystal lies 106 meV per atom above another structure of this formula, a measured one (COD 1532737) in space group Pnma."]}, "run_times": {"this_property": ["Our DFT code, r²SCAN single point with density of states, 2 runs (5 atoms, 8×8×8 k-mesh, 15×15×15 k-mesh for the density of states): 35 s each on 4 vCPUs (Intel Xeon).", "Of these, the runs added for the analysis of the shells (methods run: r²SCAN) used 2.3 vCPU-minutes.", "Of these, the runs added for the analysis of the Fermi level (methods run: r²SCAN) used 2.3 vCPU-minutes.", "A calculation may also rest on runs that weren't added for it."]}}